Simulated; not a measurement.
{"material": "amorphous P₀.₆Ho₀.₄O₂.₁ on GaN", "family": "amorphous insulators on GaN and silicon carbide", "design": {"channel": "GaN", "host": "P", "guest": "Ho", "share": 0.4, "nitrogen": 0}, "what": "one periodic stack of amorphous P₀.₆Ho₀.₄O₂.₁ and GaN(0001), with two interfaces", "formula": "Ga120Ho14H18N120O85P22", "method": "Quenched from the melt with the learned potential PET-MAD, and partly relaxed in r²SCAN (our DFT code) with the channel's inner planes held. The barriers use this stack's line-up, HSE06 edges for the channel, and dielectric-dependent PBE0 edges for the vibrating glass. The channel is two mirrored halves, whose backs are capped with hydrogen and face each other across a gap.", "check_against_measurements": {"summary": "Barriers for holes were compared with 18 photoemission values from three groups, mostly of simple oxides on GaN. A change of insulator within one group's values was 0.63 eV off, against 1.03 eV for predicting no change, but among the metal oxides alone it was hardly better than predicting no change. Barriers for electrons failed the same check (1.6 eV off, no better than no change), and oxynitrides, the interface's own dipole and the other properties are unchecked.", "properties": {"barrier for holes": {"bar": "missed, with an error in a change of 0.63 eV, where 0.5 was allowed and predicting no change gives 1.03", "least_change_taken_as_resolved": "0.65 eV"}}, "failed": {"barrier for electrons": "an error in a change of 1.63 eV, against a bar of 0.50 and 1.60 for predicting no change"}}, "known_limit": "Against 12 measured cases on GaN and SiC, ten of this method's conduction edges were within about 0.8 eV, as often high as low. MgO's was about 3 eV too low, and that of an oxide of Al and Ti 1.5 eV too high. So a change in the barrier for electrons between insulators was no better than predicting none. Where our DFT code holds a lanthanide's 4f shell in the core, it uses pslibrary's PAW files with an added f projector. That projector was set by agreement with VASP, so a repeat in VASP isn't wholly independent.", "caveats": ["The learned potential treated Ho as Y. DFT has Ho with its 4f shell in the core, so the edges leave out any 4f levels.", "By our own rule, a cell is partly crystallised if its cations' strongest Bragg peak is over half a perfect crystal's. Glassy ones have 0.15 to 0.4 of it, and some lie between.", "The hybrid's gaps of these glasses can miss those of real films by about 2 eV either way. Silica's is 9.9 eV against a measured 8.9 (Afanas'ev and Stesmans, 2000), and MgO's barriers on GaN are 2.3 eV for holes and 0.1 for electrons, against a measured 1.2 and 2.8 (Supardan and colleagues, 2019)."], "quench_ps": 13.8, "partly_crystallised": false, "strongest_bragg_peak_of_the_cations": 0.211, "barriers_ev": {"electrons": 3.787, "holes": 1.621}, "r2scan_gap_at_one_k_point_ev": 1.86, "largest_force_left_ev_angstrom": 0.202, "structure_from_learned_potential": {"lattice_angstrom": [[9.567, 5.524, 0.0], [-9.567, 5.524, 0.0], [0.0, 0.0, 46.42]], "sites_fractional": [["Ga", 0.0005, 0.5037, 0.608], ["Ga", 0.1739, 0.8355, 0.6058], ["Ga", 1.0, 0.9958, 0.6015], ["Ga", 0.1712, 0.3367, 0.6018], ["Ga", 0.3379, 0.6711, 0.6038], ["Ga", 0.3338, 0.1705, 0.6046], ["Ga", 0.5017, 0.5058, 0.6022], ["Ga", 0.6684, 0.8348, 0.6001], ["Ga", 0.5045, 0.004, 0.6039], ["Ga", 0.666, 0.3326, 0.6052], ["Ga", 0.8286, 0.6665, 0.6057], ["Ga", 0.8429, 0.165, 0.6045], ["N", 0.167, 0.666, 0.5918], ["N", 0.3363, 0.0052, 0.5912], ["N", 0.1655, 0.166, 0.5897], ["N", 0.3353, 0.5061, 0.5893], ["N", 0.5009, 0.8363, 0.5894], ["N", 0.4988, 0.3361, 0.5907], ["N", 0.6695, 0.6678, 0.5881], ["N", 0.8365, 0.0008, 0.5886], ["N", 0.6749, 0.1666, 0.5914], ["N", 0.8346, 0.5018, 0.5925], ["N", 0.0031, 0.828, 0.5918], ["N", 0.0029, 0.3392, 0.592], ["Ga", 0.166, 0.6659, 0.5493], ["Ga", 0.3334, 0.0006, 0.5488], ["Ga", 0.167, 0.1666, 0.5479], ["Ga", 0.3342, 0.5017, 0.5477], ["Ga", 0.4995, 0.8335, 0.5478], ["Ga", 0.4998, 0.3335, 0.5486], ["Ga", 0.6675, 0.6663, 0.5473], ["Ga", 0.8338, 0.0008, 0.5473], ["Ga", 0.6679, 0.1665, 0.549], ["Ga", 0.8338, 0.5004, 0.5497], ["Ga", 0.0002, 0.8313, 0.5489], ["Ga", 1.0, 0.3349, 0.549], ["N", 0.0, 0.5, 0.5347], ["N", 0.1667, 0.8333, 0.5347], ["N", 0.0, 0.0, 0.5347], ["N", 0.1667, 0.3333, 0.5347], ["N", 0.3333, 0.6667, 0.5347], ["N", 0.3333, 0.1667, 0.5347], ["N", 0.5, 0.5, 0.5347], ["N", 0.6667, 0.8333, 0.5347], ["N", 0.5, 0.0, 0.5347], ["N", 0.6667, 0.3333, 0.5347], ["N", 0.8333, 0.6667, 0.5347], ["N", 0.8333, 0.1667, 0.5347], ["Ga", 0.0, 0.5, 0.4925], ["Ga", 0.1667, 0.8333, 0.4925], ["Ga", 0.0, 0.0, 0.4925], ["Ga", 0.1667, 0.3333, 0.4925], ["Ga", 0.3333, 0.6667, 0.4925], ["Ga", 0.3333, 0.1667, 0.4925], ["Ga", 0.5, 0.5, 0.4925], ["Ga", 0.6667, 0.8333, 0.4925], ["Ga", 0.5, 0.0, 0.4925], ["Ga", 0.6667, 0.3333, 0.4925], ["Ga", 0.8333, 0.6667, 0.4925], ["Ga", 0.8333, 0.1667, 0.4925], ["N", 0.1667, 0.6667, 0.4787], ["N", 0.3333, 1.0, 0.4787], ["N", 0.1667, 0.1667, 0.4787], ["N", 0.3333, 0.5, 0.4787], ["N", 0.5, 0.8333, 0.4787], ["N", 0.5, 0.3333, 0.4787], ["N", 0.6667, 0.6667, 0.4787], ["N", 0.8333, 1.0, 0.4787], ["N", 0.6667, 0.1667, 0.4787], ["N", 0.8333, 0.5, 0.4787], ["N", 0.0, 0.8333, 0.4787], ["N", 1.0, 0.3333, 0.4787], ["Ga", 0.1667, 0.6667, 0.4366], ["Ga", 0.3333, 1.0, 0.4366], ["Ga", 0.1667, 0.1667, 0.4366], ["Ga", 0.3333, 0.5, 0.4366], ["Ga", 0.5, 0.8333, 0.4366], ["Ga", 0.5, 0.3333, 0.4366], ["Ga", 0.6667, 0.6667, 0.4366], ["Ga", 0.8333, 1.0, 0.4366], ["Ga", 0.6667, 0.1667, 0.4366], ["Ga", 0.8333, 0.5, 0.4366], ["Ga", 0.0, 0.8333, 0.4366], ["Ga", 1.0, 0.3333, 0.4366], ["N", 0.0, 0.5, 0.4228], ["N", 0.1667, 0.8333, 0.4228], ["N", 0.0, 0.0, 0.4228], ["N", 0.1667, 0.3333, 0.4228], ["N", 0.3333, 0.6667, 0.4228], ["N", 0.3333, 0.1667, 0.4228], ["N", 0.5, 0.5, 0.4228], ["N", 0.6667, 0.8333, 0.4228], ["N", 0.5, 0.0, 0.4228], ["N", 0.6667, 0.3333, 0.4228], ["N", 0.8333, 0.6667, 0.4228], ["N", 0.8333, 0.1667, 0.4228], ["Ga", 0.0, 0.5, 0.3806], ["Ga", 0.1667, 0.8333, 0.3806], ["Ga", 0.0, 0.0, 0.3806], ["Ga", 0.1667, 0.3333, 0.3806], ["Ga", 0.3333, 0.6667, 0.3806], ["Ga", 0.3333, 0.1667, 0.3806], ["Ga", 0.5, 0.5, 0.3806], ["Ga", 0.6667, 0.8333, 0.3806], ["Ga", 0.5, 0.0, 0.3806], ["Ga", 0.6667, 0.3333, 0.3806], ["Ga", 0.8333, 0.6667, 0.3806], ["Ga", 0.8333, 0.1667, 0.3806], ["N", 0.1667, 0.6667, 0.3668], ["N", 0.3333, 1.0, 0.3668], ["N", 0.1667, 0.1667, 0.3668], ["N", 0.3333, 0.5, 0.3668], ["N", 0.5, 0.8333, 0.3668], ["N", 0.5, 0.3333, 0.3668], ["N", 0.6667, 0.6667, 0.3668], ["N", 0.8333, 1.0, 0.3668], ["N", 0.6667, 0.1667, 0.3668], ["N", 0.8333, 0.5, 0.3668], ["N", 0.0, 0.8333, 0.3668], ["N", 1.0, 0.3333, 0.3668], ["H", 0.3333, 1.0, 0.3449], ["H", 0.1667, 0.1667, 0.3449], ["H", 0.3333, 0.5, 0.3449], ["H", 0.5, 0.8333, 0.3449], ["H", 0.6667, 0.6667, 0.3449], ["H", 0.6667, 0.1667, 0.3449], ["H", 0.8333, 0.5, 0.3449], ["H", 0.0, 0.8333, 0.3449], ["H", 1.0, 0.3333, 0.3449], ["Ga", 0.9906, 0.4908, 0.9981], ["Ga", 0.1653, 0.8302, 0.0071], ["Ga", 0.0023, 0.0025, 0.003], ["Ga", 0.1614, 0.33, 0.9987], ["Ga", 0.3349, 0.6617, 0.0002], ["Ga", 0.3295, 0.1582, 0.998], ["Ga", 0.4893, 0.487, 0.9978], ["Ga", 0.6667, 0.8275, 0.0027], ["Ga", 0.4979, 0.9976, 0.9979], ["Ga", 0.6655, 0.3347, 0.9993], ["Ga", 0.8289, 0.6621, 0.0013], ["Ga", 0.8305, 0.1601, 0.9978], ["N", 0.1626, 0.6594, 0.0116], ["N", 0.3333, 0.9946, 0.0144], ["N", 0.1682, 0.1667, 0.0142], ["N", 0.3274, 0.4946, 0.0142], ["N", 0.5005, 0.832, 0.0134], ["N", 0.4961, 0.3238, 0.0135], ["N", 0.6591, 0.6564, 0.0136], ["N", 0.8314, 0.9966, 0.015], ["N", 0.6648, 0.1653, 0.0121], ["N", 0.8338, 0.5004, 0.0143], ["N", 0.9984, 0.8304, 0.0149], ["N", 0.9935, 0.3289, 0.0132], ["Ga", 0.166, 0.6633, 0.056], ["Ga", 0.3357, 0.0021, 0.0565], ["Ga", 0.1683, 0.1681, 0.0558], ["Ga", 0.3328, 0.4983, 0.0556], ["Ga", 0.5, 0.8339, 0.0557], ["Ga", 0.4997, 0.3322, 0.0552], ["Ga", 0.6645, 0.6641, 0.0559], ["Ga", 0.833, 0.0007, 0.0565], ["Ga", 0.667, 0.1671, 0.0547], ["Ga", 0.8335, 0.4995, 0.056], ["Ga", 0.9986, 0.833, 0.0572], ["Ga", 0.9993, 0.3322, 0.0551], ["N", 0.0, 0.5, 0.0697], ["N", 0.1667, 0.8333, 0.0697], ["N", 0.0, 0.0, 0.0697], ["N", 0.1667, 0.3333, 0.0697], ["N", 0.3333, 0.6667, 0.0697], ["N", 0.3333, 0.1667, 0.0697], ["N", 0.5, 0.5, 0.0697], ["N", 0.6667, 0.8333, 0.0697], ["N", 0.5, 0.0, 0.0697], ["N", 0.6667, 0.3333, 0.0697], ["N", 0.8333, 0.6667, 0.0697], ["N", 0.8333, 0.1667, 0.0697], ["Ga", 0.0, 0.5, 0.1119], ["Ga", 0.1667, 0.8333, 0.1119], ["Ga", 0.0, 0.0, 0.1119], ["Ga", 0.1667, 0.3333, 0.1119], ["Ga", 0.3333, 0.6667, 0.1119], ["Ga", 0.3333, 0.1667, 0.1119], ["Ga", 0.5, 0.5, 0.1119], ["Ga", 0.6667, 0.8333, 0.1119], ["Ga", 0.5, 0.0, 0.1119], ["Ga", 0.6667, 0.3333, 0.1119], ["Ga", 0.8333, 0.6667, 0.1119], ["Ga", 0.8333, 0.1667, 0.1119], ["N", 0.1667, 0.6667, 0.1257], ["N", 0.3333, 1.0, 0.1257], ["N", 0.1667, 0.1667, 0.1257], ["N", 0.3333, 0.5, 0.1257], ["N", 0.5, 0.8333, 0.1257], ["N", 0.5, 0.3333, 0.1257], ["N", 0.6667, 0.6667, 0.1257], ["N", 0.8333, 1.0, 0.1257], ["N", 0.6667, 0.1667, 0.1257], ["N", 0.8333, 0.5, 0.1257], ["N", 0.0, 0.8333, 0.1257], ["N", 1.0, 0.3333, 0.1257], ["Ga", 0.1667, 0.6667, 0.1678], ["Ga", 0.3333, 1.0, 0.1678], ["Ga", 0.1667, 0.1667, 0.1678], ["Ga", 0.3333, 0.5, 0.1678], ["Ga", 0.5, 0.8333, 0.1678], ["Ga", 0.5, 0.3333, 0.1678], ["Ga", 0.6667, 0.6667, 0.1678], ["Ga", 0.8333, 1.0, 0.1678], ["Ga", 0.6667, 0.1667, 0.1678], ["Ga", 0.8333, 0.5, 0.1678], ["Ga", 0.0, 0.8333, 0.1678], ["Ga", 1.0, 0.3333, 0.1678], ["N", 0.0, 0.5, 0.1816], ["N", 0.1667, 0.8333, 0.1816], ["N", 0.0, 0.0, 0.1816], ["N", 0.1667, 0.3333, 0.1816], ["N", 0.3333, 0.6667, 0.1816], ["N", 0.3333, 0.1667, 0.1816], ["N", 0.5, 0.5, 0.1816], ["N", 0.6667, 0.8333, 0.1816], ["N", 0.5, 0.0, 0.1816], ["N", 0.6667, 0.3333, 0.1816], ["N", 0.8333, 0.6667, 0.1816], ["N", 0.8333, 0.1667, 0.1816], ["Ga", 0.0, 0.5, 0.2238], ["Ga", 0.1667, 0.8333, 0.2238], ["Ga", 0.0, 0.0, 0.2238], ["Ga", 0.1667, 0.3333, 0.2238], ["Ga", 0.3333, 0.6667, 0.2238], ["Ga", 0.3333, 0.1667, 0.2238], ["Ga", 0.5, 0.5, 0.2238], ["Ga", 0.6667, 0.8333, 0.2238], ["Ga", 0.5, 0.0, 0.2238], ["Ga", 0.6667, 0.3333, 0.2238], ["Ga", 0.8333, 0.6667, 0.2238], ["Ga", 0.8333, 0.1667, 0.2238], ["N", 0.1667, 0.6667, 0.2376], ["N", 0.3333, 1.0, 0.2376], ["N", 0.1667, 0.1667, 0.2376], ["N", 0.3333, 0.5, 0.2376], ["N", 0.5, 0.8333, 0.2376], ["N", 0.5, 0.3333, 0.2376], ["N", 0.6667, 0.6667, 0.2376], ["N", 0.8333, 1.0, 0.2376], ["N", 0.6667, 0.1667, 0.2376], ["N", 0.8333, 0.5, 0.2376], ["N", 0.0, 0.8333, 0.2376], ["N", 1.0, 0.3333, 0.2376], ["H", 0.3333, 1.0, 0.2596], ["H", 0.1667, 0.1667, 0.2596], ["H", 0.3333, 0.5, 0.2596], ["H", 0.5, 0.8333, 0.2596], ["H", 0.6667, 0.6667, 0.2596], ["H", 0.6667, 0.1667, 0.2596], ["H", 0.8333, 0.5, 0.2596], ["H", 0.0, 0.8333, 0.2596], ["H", 1.0, 0.3333, 0.2596], ["O", 0.8662, 0.0033, 0.6862], ["O", 0.5163, 0.5646, 0.6405], ["O", 0.8507, 0.5533, 0.9184], ["O", 0.7561, 0.196, 0.7517], ["O", 0.4839, 0.9836, 0.9586], ["O", 0.5892, 0.3957, 0.8887], ["Ho", 0.3779, 0.5654, 0.6837], ["O", 0.0484, 0.1242, 0.9095], ["O", 0.4996, 0.9999, 0.8195], ["O", 0.975, 0.9731, 0.9636], ["Ho", 0.501, 0.2001, 0.8147], ["O", 0.994, 0.4085, 0.8844], ["P", 0.6735, 0.0963, 0.8791], ["O", 0.4036, 0.2111, 0.855], ["O", 0.7221, 0.2823, 0.7993], ["P", 0.5473, 0.9068, 0.8309], ["Ho", 0.2821, 0.3799, 0.7732], ["O", 0.9127, 0.1569, 0.6421], ["Ho", 0.9702, 0.2801, 0.9269], ["P", 0.5668, 0.4971, 0.8201], ["P", 0.0729, 0.4837, 0.8574], ["O", 0.298, 0.9091, 0.8729], ["O", 0.1836, 0.6483, 0.8702], ["O", 0.6793, 0.8276, 0.6393], ["O", 0.5957, 0.8392, 0.8097], ["O", 0.2366, 0.3602, 0.6393], ["O", 0.6309, 0.2961, 0.642], ["O", 0.1086, 0.1756, 0.7927], ["O", 0.8943, 0.3496, 0.6893], ["P", 0.2747, 0.7917, 0.8552], ["O", 0.8535, 0.8674, 0.9187], ["O", 0.3727, 0.6598, 0.9619], ["O", 0.777, 0.665, 0.6448], ["O", 0.9759, 0.5004, 0.8374], ["O", 0.5246, 0.8111, 0.7495], ["O", 0.1052, 0.1696, 0.6746], ["P", 0.816, 0.4369, 0.9397], ["Ho", 0.8652, 0.1648, 0.7149], ["Ho", 0.3751, 0.5585, 0.8751], ["O", 0.3664, 0.8405, 0.6888], ["O", 0.8482, 0.7106, 0.9616], ["O", 0.9414, 0.4323, 0.769], ["Ho", 0.6644, 0.2917, 0.6846], ["O", 0.2872, 0.1025, 0.9607], ["P", 0.0024, 0.9747, 0.9018], ["O", 0.4444, 0.4358, 0.9615], ["O", 0.8332, 0.6181, 0.746], ["O", 0.2199, 0.8365, 0.6451], ["P", 0.9138, 0.8314, 0.845], ["P", 0.4386, 0.2866, 0.8833], ["O", 0.4649, 0.1335, 0.7635], ["Ho", 0.7076, 0.791, 0.7768], ["O", 0.3358, 0.5699, 0.7302], ["P", 0.373, 0.6841, 0.7533], ["O", 0.439, 0.3767, 0.8032], ["O", 0.6577, 0.606, 0.7982], ["Ho", 0.6388, 0.9649, 0.9345], ["O", 0.3871, 0.1809, 0.9083], ["Ho", 0.7943, 0.4612, 0.8721], ["O", 0.7796, 0.3063, 0.922], ["O", 0.0708, 0.795, 0.7847], ["P", 0.0229, 0.4942, 0.6799], ["P", 0.6865, 0.5351, 0.7333], ["O", 0.3489, 0.2715, 0.7449], ["Ho", 0.3233, 0.9746, 0.9246], ["P", 0.2556, 0.2634, 0.6605], ["P", 0.9544, 0.0657, 0.6601], ["O", 0.3535, 0.706, 0.6447], ["P", 0.9873, 0.1565, 0.7747], ["O", 0.655, 0.975, 0.8559], ["O", 0.9909, 0.5202, 0.6482], ["O", 0.2161, 0.784, 0.824], ["O", 0.242, 0.5124, 0.9179], ["O", 0.3497, 0.3603, 0.889], ["O", 0.8557, 0.6908, 0.8583], ["O", 0.1233, 0.2996, 0.9605], ["O", 0.4822, 0.9713, 0.6433], ["O", 0.4601, 0.7346, 0.9118], ["O", 0.6172, 0.6922, 0.6843], ["Ho", 0.4859, 0.9827, 0.7281], ["O", 0.4707, 0.1827, 0.7128], ["O", 0.6452, 0.4274, 0.8323], ["O", 0.299, 0.1701, 0.6445], ["O", 0.2791, 0.7506, 0.7496], ["O", 0.6094, 0.6112, 0.7409], ["O", 0.5138, 0.5589, 0.8429], ["O", 0.9524, 0.4629, 0.9579], ["O", 0.6968, 0.2206, 0.8619], ["O", 0.8464, 0.8604, 0.8203], ["O", 0.1518, 0.4794, 0.6806], ["O", 0.1816, 0.4493, 0.8468], ["O", 0.8131, 0.1275, 0.9591], ["O", 0.6562, 0.0938, 0.7011], ["P", 0.1588, 0.8815, 0.8096], ["P", 0.8488, 0.8418, 0.9523], ["O", 0.9432, 0.946, 0.87], ["O", 0.3507, 0.3512, 0.6842], ["O", 0.2742, 0.0231, 0.8043], ["O", 0.7067, 0.8292, 0.9612], ["O", 0.7911, 0.0998, 0.8973], ["P", 0.467, 0.2414, 0.7427], ["Ho", 0.0358, 0.635, 0.7497], ["Ho", 0.2891, 0.2834, 0.9369], ["O", 0.0509, 0.2578, 0.7486], ["O", 0.0315, 0.6021, 0.7016], ["O", 0.5442, 0.0299, 0.8985], ["O", 0.8795, 0.0128, 0.7627], ["O", 0.4121, 0.7798, 0.848], ["O", 0.9815, 0.9697, 0.6411], ["P", 0.3239, 0.6613, 0.9309], ["O", 0.9046, 0.2135, 0.7937], ["O", 0.3515, 0.6062, 0.7818], ["O", 0.1021, 0.9257, 0.9084], ["O", 0.685, 0.4888, 0.7025], ["P", 0.6565, 0.6907, 0.6535], ["P", 0.3545, 0.8424, 0.6564], ["P", 0.8249, 0.287, 0.7785], ["O", 0.0721, 0.8863, 0.8359], ["O", 0.6996, 0.4066, 0.9618], ["O", 0.2477, 0.7439, 0.9301], ["O", 0.6098, 0.3817, 0.7499]]}, "structure_after_r2scan": {"lattice_angstrom": [[9.567, 5.524, 0.0], [-9.567, 5.524, 0.0], [0.0, 0.0, 46.42]], "sites_fractional": [["Ga", 0.0013, 0.5051, 0.6083], ["Ga", 0.1756, 0.837, 0.6067], ["Ga", 0.0006, 0.9974, 0.6022], ["Ga", 0.1717, 0.3383, 0.6018], ["Ga", 0.339, 0.6724, 0.6046], ["Ga", 0.3345, 0.1726, 0.6052], ["Ga", 0.5028, 0.5073, 0.6025], ["Ga", 0.6691, 0.8362, 0.6005], ["Ga", 0.5055, 0.0055, 0.6042], ["Ga", 0.6667, 0.3339, 0.6056], ["Ga", 0.8294, 0.6676, 0.6062], ["Ga", 0.8434, 0.1667, 0.6048], ["N", 0.1684, 0.6678, 0.5922], ["N", 0.337, 0.007, 0.5915], ["N", 0.1662, 0.1672, 0.59], ["N", 0.3365, 0.5079, 0.5894], ["N", 0.5015, 0.8373, 0.5896], ["N", 0.4994, 0.3374, 0.5908], ["N", 0.6708, 0.6695, 0.5882], ["N", 0.8375, 0.0022, 0.5889], ["N", 0.6754, 0.1681, 0.5916], ["N", 0.8357, 0.5035, 0.5926], ["N", 0.0043, 0.83, 0.5924], ["N", 0.0034, 0.3406, 0.592], ["Ga", 0.1663, 0.6663, 0.5496], ["Ga", 0.3335, 0.001, 0.5491], ["Ga", 0.1671, 0.1666, 0.5481], ["Ga", 0.3344, 0.5021, 0.5479], ["Ga", 0.4995, 0.8336, 0.5481], ["Ga", 0.4998, 0.3336, 0.5488], ["Ga", 0.6677, 0.6666, 0.5474], ["Ga", 0.8339, 0.0009, 0.5476], ["Ga", 0.668, 0.1667, 0.5491], ["Ga", 0.834, 0.5008, 0.5498], ["Ga", 0.0005, 0.8315, 0.5493], ["Ga", 0.9999, 0.3351, 0.5491], ["N", 0.0, 0.5, 0.5347], ["N", 0.1667, 0.8333, 0.5347], ["N", 0.0, 0.0, 0.5347], ["N", 0.1667, 0.3333, 0.5347], ["N", 0.3333, 0.6667, 0.5347], ["N", 0.3333, 0.1667, 0.5347], ["N", 0.5, 0.5, 0.5347], ["N", 0.6667, 0.8333, 0.5347], ["N", 0.5, 0.0, 0.5347], ["N", 0.6667, 0.3333, 0.5347], ["N", 0.8333, 0.6667, 0.5347], ["N", 0.8333, 0.1667, 0.5347], ["Ga", 0.0, 0.5, 0.4925], ["Ga", 0.1667, 0.8333, 0.4925], ["Ga", 0.0, 0.0, 0.4925], ["Ga", 0.1667, 0.3333, 0.4925], ["Ga", 0.3333, 0.6667, 0.4925], ["Ga", 0.3333, 0.1667, 0.4925], ["Ga", 0.5, 0.5, 0.4925], ["Ga", 0.6667, 0.8333, 0.4925], ["Ga", 0.5, 0.0, 0.4925], ["Ga", 0.6667, 0.3333, 0.4925], ["Ga", 0.8333, 0.6667, 0.4925], ["Ga", 0.8333, 0.1667, 0.4925], ["N", 0.1667, 0.6667, 0.4787], ["N", 0.3333, 1.0, 0.4787], ["N", 0.1667, 0.1667, 0.4787], ["N", 0.3333, 0.5, 0.4787], ["N", 0.5, 0.8333, 0.4787], ["N", 0.5, 0.3333, 0.4787], ["N", 0.6667, 0.6667, 0.4787], ["N", 0.8333, 1.0, 0.4787], ["N", 0.6667, 0.1667, 0.4787], ["N", 0.8333, 0.5, 0.4787], ["N", 0.0, 0.8333, 0.4787], ["N", 1.0, 0.3333, 0.4787], ["Ga", 0.1667, 0.6667, 0.4366], ["Ga", 0.3333, 1.0, 0.4366], ["Ga", 0.1667, 0.1667, 0.4366], ["Ga", 0.3333, 0.5, 0.4366], ["Ga", 0.5, 0.8333, 0.4366], ["Ga", 0.5, 0.3333, 0.4366], ["Ga", 0.6667, 0.6667, 0.4366], ["Ga", 0.8333, 1.0, 0.4366], ["Ga", 0.6667, 0.1667, 0.4366], ["Ga", 0.8333, 0.5, 0.4366], ["Ga", 0.0, 0.8333, 0.4366], ["Ga", 1.0, 0.3333, 0.4366], ["N", 0.0, 0.5, 0.4228], ["N", 0.1667, 0.8333, 0.4228], ["N", 0.0, 0.0, 0.4228], ["N", 0.1667, 0.3333, 0.4228], ["N", 0.3333, 0.6667, 0.4228], ["N", 0.3333, 0.1667, 0.4228], ["N", 0.5, 0.5, 0.4228], ["N", 0.6667, 0.8333, 0.4228], ["N", 0.5, 0.0, 0.4228], ["N", 0.6667, 0.3333, 0.4228], ["N", 0.8333, 0.6667, 0.4228], ["N", 0.8333, 0.1667, 0.4228], ["Ga", 0.0, 0.5, 0.3806], ["Ga", 0.1667, 0.8333, 0.3806], ["Ga", 0.0, 0.0, 0.3806], ["Ga", 0.1667, 0.3333, 0.3806], ["Ga", 0.3333, 0.6667, 0.3806], ["Ga", 0.3333, 0.1667, 0.3806], ["Ga", 0.5, 0.5, 0.3806], ["Ga", 0.6667, 0.8333, 0.3806], ["Ga", 0.5, 0.0, 0.3806], ["Ga", 0.6667, 0.3333, 0.3806], ["Ga", 0.8333, 0.6667, 0.3806], ["Ga", 0.8333, 0.1667, 0.3806], ["N", 0.1667, 0.6667, 0.3668], ["N", 0.3333, 1.0, 0.3668], ["N", 0.1667, 0.1667, 0.3668], ["N", 0.3333, 0.5, 0.3668], ["N", 0.5, 0.8333, 0.3668], ["N", 0.5, 0.3333, 0.3668], ["N", 0.6667, 0.6667, 0.3668], ["N", 0.8333, 1.0, 0.3668], ["N", 0.6667, 0.1667, 0.3668], ["N", 0.8333, 0.5, 0.3668], ["N", 0.0, 0.8333, 0.3668], ["N", 1.0, 0.3333, 0.3668], ["H", 0.3333, 1.0, 0.3449], ["H", 0.1667, 0.1667, 0.3449], ["H", 0.3333, 0.5, 0.3449], ["H", 0.5, 0.8333, 0.3449], ["H", 0.6667, 0.6667, 0.3449], ["H", 0.6667, 0.1667, 0.3449], ["H", 0.8333, 0.5, 0.3449], ["H", 0.0, 0.8333, 0.3449], ["H", 1.0, 0.3333, 0.3449], ["Ga", 0.9899, 0.4915, 0.9982], ["Ga", 0.1659, 0.833, 0.0059], ["Ga", 0.002, 0.0033, 0.0028], ["Ga", 0.1613, 0.3314, 0.9982], ["Ga", 0.3346, 0.6632, 0.0001], ["Ga", 0.3299, 0.1607, 0.9974], ["Ga", 0.4867, 0.4857, 0.998], ["Ga", 0.6658, 0.8282, 0.0023], ["Ga", 0.498, 0.9995, 0.9978], ["Ga", 0.6655, 0.3365, 0.9997], ["Ga", 0.8284, 0.6632, 0.0009], ["Ga", 0.8303, 0.1607, 0.9978], ["N", 0.1624, 0.6612, 0.0114], ["N", 0.3336, 0.9965, 0.0143], ["N", 0.1679, 0.1679, 0.0139], ["N", 0.3264, 0.4961, 0.0143], ["N", 0.5007, 0.8335, 0.0133], ["N", 0.4962, 0.3243, 0.0138], ["N", 0.6581, 0.6566, 0.0132], ["N", 0.8309, 0.9966, 0.0149], ["N", 0.6652, 0.1671, 0.0121], ["N", 0.8341, 0.5024, 0.0144], ["N", 0.9982, 0.8313, 0.0146], ["N", 0.9932, 0.3299, 0.0132], ["Ga", 0.1659, 0.6638, 0.0557], ["Ga", 0.3356, 0.0021, 0.0562], ["Ga", 0.1683, 0.1684, 0.0556], ["Ga", 0.3323, 0.4984, 0.0555], ["Ga", 0.5002, 0.8342, 0.0556], ["Ga", 0.4995, 0.332, 0.0553], ["Ga", 0.6643, 0.6641, 0.0556], ["Ga", 0.8329, 0.0007, 0.0563], ["Ga", 0.6669, 0.1672, 0.0546], ["Ga", 0.8335, 0.4999, 0.056], ["Ga", 0.9988, 0.8331, 0.0569], ["Ga", 0.9992, 0.3323, 0.055], ["N", 0.0, 0.5, 0.0697], ["N", 0.1667, 0.8333, 0.0697], ["N", 0.0, 0.0, 0.0697], ["N", 0.1667, 0.3333, 0.0697], ["N", 0.3333, 0.6667, 0.0697], ["N", 0.3333, 0.1667, 0.0697], ["N", 0.5, 0.5, 0.0697], ["N", 0.6667, 0.8333, 0.0697], ["N", 0.5, 0.0, 0.0697], ["N", 0.6667, 0.3333, 0.0697], ["N", 0.8333, 0.6667, 0.0697], ["N", 0.8333, 0.1667, 0.0697], ["Ga", 0.0, 0.5, 0.1119], ["Ga", 0.1667, 0.8333, 0.1119], ["Ga", 0.0, 0.0, 0.1119], ["Ga", 0.1667, 0.3333, 0.1119], ["Ga", 0.3333, 0.6667, 0.1119], ["Ga", 0.3333, 0.1667, 0.1119], ["Ga", 0.5, 0.5, 0.1119], ["Ga", 0.6667, 0.8333, 0.1119], ["Ga", 0.5, 0.0, 0.1119], ["Ga", 0.6667, 0.3333, 0.1119], ["Ga", 0.8333, 0.6667, 0.1119], ["Ga", 0.8333, 0.1667, 0.1119], ["N", 0.1667, 0.6667, 0.1257], ["N", 0.3333, 1.0, 0.1257], ["N", 0.1667, 0.1667, 0.1257], ["N", 0.3333, 0.5, 0.1257], ["N", 0.5, 0.8333, 0.1257], ["N", 0.5, 0.3333, 0.1257], ["N", 0.6667, 0.6667, 0.1257], ["N", 0.8333, 1.0, 0.1257], ["N", 0.6667, 0.1667, 0.1257], ["N", 0.8333, 0.5, 0.1257], ["N", 0.0, 0.8333, 0.1257], ["N", 1.0, 0.3333, 0.1257], ["Ga", 0.1667, 0.6667, 0.1678], ["Ga", 0.3333, 1.0, 0.1678], ["Ga", 0.1667, 0.1667, 0.1678], ["Ga", 0.3333, 0.5, 0.1678], ["Ga", 0.5, 0.8333, 0.1678], ["Ga", 0.5, 0.3333, 0.1678], ["Ga", 0.6667, 0.6667, 0.1678], ["Ga", 0.8333, 1.0, 0.1678], ["Ga", 0.6667, 0.1667, 0.1678], ["Ga", 0.8333, 0.5, 0.1678], ["Ga", 0.0, 0.8333, 0.1678], ["Ga", 1.0, 0.3333, 0.1678], ["N", 0.0, 0.5, 0.1816], ["N", 0.1667, 0.8333, 0.1816], ["N", 0.0, 0.0, 0.1816], ["N", 0.1667, 0.3333, 0.1816], ["N", 0.3333, 0.6667, 0.1816], ["N", 0.3333, 0.1667, 0.1816], ["N", 0.5, 0.5, 0.1816], ["N", 0.6667, 0.8333, 0.1816], ["N", 0.5, 0.0, 0.1816], ["N", 0.6667, 0.3333, 0.1816], ["N", 0.8333, 0.6667, 0.1816], ["N", 0.8333, 0.1667, 0.1816], ["Ga", 0.0, 0.5, 0.2238], ["Ga", 0.1667, 0.8333, 0.2238], ["Ga", 0.0, 0.0, 0.2238], ["Ga", 0.1667, 0.3333, 0.2238], ["Ga", 0.3333, 0.6667, 0.2238], ["Ga", 0.3333, 0.1667, 0.2238], ["Ga", 0.5, 0.5, 0.2238], ["Ga", 0.6667, 0.8333, 0.2238], ["Ga", 0.5, 0.0, 0.2238], ["Ga", 0.6667, 0.3333, 0.2238], ["Ga", 0.8333, 0.6667, 0.2238], ["Ga", 0.8333, 0.1667, 0.2238], ["N", 0.1667, 0.6667, 0.2376], ["N", 0.3333, 1.0, 0.2376], ["N", 0.1667, 0.1667, 0.2376], ["N", 0.3333, 0.5, 0.2376], ["N", 0.5, 0.8333, 0.2376], ["N", 0.5, 0.3333, 0.2376], ["N", 0.6667, 0.6667, 0.2376], ["N", 0.8333, 1.0, 0.2376], ["N", 0.6667, 0.1667, 0.2376], ["N", 0.8333, 0.5, 0.2376], ["N", 0.0, 0.8333, 0.2376], ["N", 1.0, 0.3333, 0.2376], ["H", 0.3333, 1.0, 0.2596], ["H", 0.1667, 0.1667, 0.2596], ["H", 0.3333, 0.5, 0.2596], ["H", 0.5, 0.8333, 0.2596], ["H", 0.6667, 0.6667, 0.2596], ["H", 0.6667, 0.1667, 0.2596], ["H", 0.8333, 0.5, 0.2596], ["H", 0.0, 0.8333, 0.2596], ["H", 1.0, 0.3333, 0.2596], ["O", 0.8683, 0.0109, 0.6871], ["O", 0.5165, 0.566, 0.6406], ["O", 0.8452, 0.5499, 0.9184], ["O", 0.7329, 0.1681, 0.7526], ["O", 0.4842, 0.9871, 0.9586], ["O", 0.5857, 0.4014, 0.8891], ["Ho", 0.3791, 0.5749, 0.6845], ["O", 0.045, 0.1261, 0.9098], ["O", 0.4957, 0.0055, 0.8208], ["O", 0.9713, 0.9748, 0.9635], ["Ho", 0.4915, 0.2018, 0.815], ["O", 0.986, 0.4154, 0.8861], ["P", 0.6729, 0.1028, 0.8797], ["O", 0.3989, 0.2174, 0.8555], ["O", 0.7101, 0.2749, 0.7991], ["P", 0.5477, 0.9135, 0.8315], ["Ho", 0.2827, 0.3874, 0.7729], ["O", 0.9126, 0.1606, 0.6426], ["Ho", 0.9637, 0.2817, 0.9272], ["P", 0.5594, 0.4991, 0.8205], ["P", 0.0665, 0.4858, 0.8589], ["O", 0.2948, 0.9097, 0.8738], ["O", 0.1862, 0.6503, 0.8706], ["O", 0.6809, 0.8293, 0.6396], ["O", 0.5968, 0.8484, 0.8103], ["O", 0.2321, 0.3648, 0.6395], ["O", 0.6342, 0.3025, 0.6425], ["O", 0.1111, 0.1912, 0.7927], ["O", 0.8937, 0.3551, 0.6899], ["P", 0.2763, 0.7938, 0.8556], ["O", 0.8528, 0.8693, 0.9182], ["O", 0.3759, 0.6636, 0.962], ["O", 0.7775, 0.6662, 0.6452], ["O", 0.9731, 0.506, 0.8386], ["O", 0.523, 0.8186, 0.7511], ["O", 0.1064, 0.1758, 0.6752], ["P", 0.8104, 0.4357, 0.94], ["Ho", 0.8631, 0.1708, 0.7147], ["Ho", 0.3657, 0.5569, 0.8758], ["O", 0.3753, 0.8474, 0.6895], ["O", 0.8458, 0.713, 0.9613], ["O", 0.914, 0.4163, 0.7642], ["Ho", 0.666, 0.3, 0.6851], ["O", 0.2801, 0.0954, 0.9607], ["P", 0.0022, 0.9777, 0.9016], ["O", 0.4254, 0.4167, 0.9632], ["O", 0.8359, 0.6253, 0.747], ["O", 0.2248, 0.8411, 0.6459], ["P", 0.9097, 0.8311, 0.8451], ["P", 0.4353, 0.2915, 0.8841], ["O", 0.4593, 0.1415, 0.7644], ["Ho", 0.7072, 0.7982, 0.7777], ["O", 0.3414, 0.5775, 0.7306], ["P", 0.3711, 0.6905, 0.7538], ["O", 0.4338, 0.3792, 0.8029], ["O", 0.6497, 0.6133, 0.7997], ["Ho", 0.6365, 0.9672, 0.9343], ["O", 0.387, 0.1842, 0.9088], ["Ho", 0.7883, 0.468, 0.8717], ["O", 0.7697, 0.3006, 0.9241], ["O", 0.0723, 0.7897, 0.785], ["P", 0.024, 0.4989, 0.6805], ["P", 0.6893, 0.5431, 0.7343], ["O", 0.3511, 0.2835, 0.7442], ["Ho", 0.3244, 0.9778, 0.9243], ["P", 0.2557, 0.2719, 0.6608], ["P", 0.9561, 0.0716, 0.6608], ["O", 0.3566, 0.7092, 0.6455], ["P", 0.9872, 0.1628, 0.7744], ["O", 0.6578, 0.9854, 0.8561], ["O", 0.9946, 0.5234, 0.6486], ["O", 0.2232, 0.7871, 0.8241], ["O", 0.2373, 0.5155, 0.9187], ["O", 0.3449, 0.3626, 0.8909], ["O", 0.8387, 0.6922, 0.8597], ["O", 0.1158, 0.2978, 0.9604], ["O", 0.4869, 0.9751, 0.6435], ["O", 0.4559, 0.7371, 0.9118], ["O", 0.6178, 0.6936, 0.6845], ["Ho", 0.499, 0.9989, 0.7302], ["O", 0.477, 0.1924, 0.7137], ["O", 0.6389, 0.4285, 0.8321], ["O", 0.3016, 0.1799, 0.645], ["O", 0.275, 0.7531, 0.7493], ["O", 0.6133, 0.6204, 0.7419], ["O", 0.5017, 0.553, 0.844], ["O", 0.9478, 0.4619, 0.9581], ["O", 0.6966, 0.2292, 0.8634], ["O", 0.8504, 0.8661, 0.82], ["O", 0.1522, 0.4833, 0.682], ["O", 0.1705, 0.4431, 0.8492], ["O", 0.8099, 0.126, 0.9593], ["O", 0.6576, 0.1033, 0.7002], ["P", 0.1555, 0.8761, 0.8101], ["P", 0.8461, 0.8439, 0.9518], ["O", 0.9491, 0.9516, 0.8695], ["O", 0.35, 0.3619, 0.6843], ["O", 0.2639, 0.0232, 0.806], ["O", 0.7037, 0.8312, 0.9606], ["O", 0.7891, 0.1046, 0.8982], ["P", 0.4679, 0.2512, 0.7432], ["Ho", 0.031, 0.6309, 0.7499], ["Ho", 0.2751, 0.2715, 0.9368], ["O", 0.0465, 0.2615, 0.7479], ["O", 0.0316, 0.6072, 0.7018], ["O", 0.5423, 0.0325, 0.8988], ["O", 0.8839, 0.0158, 0.7637], ["O", 0.4161, 0.7859, 0.8494], ["O", 0.9831, 0.9751, 0.6419], ["P", 0.322, 0.6645, 0.9313], ["O", 0.8996, 0.2164, 0.7929], ["O", 0.3447, 0.61, 0.7821], ["O", 0.1029, 0.9307, 0.909], ["O", 0.6882, 0.4951, 0.7037], ["P", 0.6564, 0.6916, 0.6537], ["P", 0.3599, 0.8475, 0.6572], ["P", 0.8077, 0.2746, 0.7773], ["O", 0.0624, 0.8618, 0.8371], ["O", 0.6977, 0.4124, 0.9626], ["O", 0.2463, 0.7478, 0.9316], ["O", 0.6108, 0.3899, 0.7511]]}, "definitions": "The barrier for holes is the channel's valence edge less the insulator's, and that for electrons is the insulator's conduction edge less the channel's. By our own rule, the glass's valence edge passes over one filled level for every 20 anions, which in oxides usually puts it 0.2 to 0.7 eV under the highest, and with nitrogen can put it further. Its conduction edge passes over up to as many empty levels that are spread over fewer than ten atoms.", "run_times": ["r²SCAN and HSE06 on the channel's crystal in our DFT code (4 atoms): 11 s on 16 vCPUs (Intel Xeon).", "melt, quench and vibrations of the glass with PET-MAD, 6 runs (105 atoms): 837 to 3,979 s each on 4 vCPUs (AMD EPYC, Intel Xeon).", "r²SCAN relaxation of the glass in our DFT code, 6 runs (105 atoms): 219 to 714 s each on 16 vCPUs (Intel Xeon).", "levels of the glass in our DFT code, once with HSE06 and twice with dielectric-dependent PBE0, 6 runs (105 atoms): 305 to 453 s each on 16 vCPUs (Intel Xeon).", "melt and quench of the insulator on the channel with PET-MAD, 10 runs (289 atoms): 990 to 1,743 s each on 16 vCPUs (AMD EPYC, Intel Xeon).", "r²SCAN relaxation of the stack in our DFT code, 10 runs (379 atoms): 553 to 1,644 s each on 16 vCPUs (Intel Xeon)."]}